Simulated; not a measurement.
{"formula": "C3H9Cl3GaSb", "space_group": "Pnma", "property": "Bader charges", "method": {"name": "r²SCAN+rVV10, with Bader's analysis of the density", "program": "our DFT code", "known_error": "In our tests on over 100 crystals, our DFT code's and VASP's mean charges of an element differed by 0.01 e in the median, and by about 0.3 e at most, in perchlorates, where our DFT code's match a calculation with all the electrons."}, "notes": ["A Bader charge is not an oxidation state: in a salt it's usually smaller, and in an alloy it also counts how the atoms share the space.", "Our own script averages the atoms' charges, and gives any maximum of the density on a bond between two like atoms of a non-metal or metalloid to those atoms.", "The values leave out spin–orbit coupling.", "The remaining notes are on the crystal's structure and ground state.", "In a crystal of molecules, the gap in r²SCAN+rVV10 was typically 35 to 45% narrower than by G₀W₀ in our tests."], "values": {"mean_charges_e": {"Ga": 1.37, "Sb": 1.22, "C": -0.46, "H": 0.07, "Cl": -0.63}, "mean_basin_volumes_Å3": {"Ga": 12.7, "Sb": 22.5, "C": 13.8, "H": 6.6, "Cl": 33.5}}, "structure": {"cell": {"a": 15.304, "b": 9.827, "c": 6.343}, "sites": [["Ga", "4c", 0.0307, 0.25, 0.0154], ["Sb", "4c", 0.3728, 0.25, 0.3256], ["C", "4c", 0.272, 0.25, 0.5555], ["C", "8d", 0.1535, 0.5825, 0.6256], ["H", "4c", 0.2092, 0.25, 0.4747], ["H", "8d", 0.105, 0.5822, 0.5004], ["H", "8d", 0.149, 0.4887, 0.7155], ["H", "8d", 0.2191, 0.5961, 0.5621], ["H", "8d", 0.2211, 0.6591, 0.152], ["Cl", "4c", 0.0302, 0.25, 0.6715], ["Cl", "8d", 0.1014, 0.071, 0.1342]], "relaxed_in": "r²SCAN+rVV10", "starting_structure": "a measured one from the Crystallography Open Database"}, "ground_state": {"method": "r²SCAN+rVV10", "program": "our DFT code", "energy_above_hull_meV_per_atom": 50, "magnetic_order": "none"}, "run_times": {"this_property": ["Our DFT code, r²SCAN+rVV10 single point with Bader charges (68 atoms, 40 k-points): 34 s on 16 vCPUs (AMD EPYC)."]}}